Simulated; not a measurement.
{"formula": "K3PaSn2S6", "space_group": "C2/m", "property": "doping limits", "method": {"name": "r²SCAN+rVV10 supercells of the charged native defects, at one k-point, corrected for their size, and set against HSE06's band edges", "program": "VASP 6.6.1, with our DFT code for the band edges and the permittivity, and pydefect 0.10.1 for the correction", "known_error": "Where two crystals' limits differed by 0.75 eV or more, the one with the lower value had reached the higher measured carrier density in 26 of 26 p-type pairs, mostly against three oxides, and 36 of 47 n-type ones, and in wide gaps the limits can be too hopeful by 0.7 eV or more."}, "notes": ["The limits are from vacancies of K, Pa, Sn and S; interstitial K, Pa, Sn and S; the antisites S on K, S on Pa, S on Sn, K on S, Pa on S, Pa on K, Pa on Sn, Sn on K, K on Pa, K on Sn, Sn on S and Sn on Pa. Net charges are in brackets, with any spin. With its electrons paired, each is taken at its usual charges, or, if it has none, at growing charges of both signs, up to one that is too great for it, and beyond 4 only as far as its ions' full charges lead. Unpaired electrons are tried where one of those states has a level for them. A listed state needn't be the defect's stable one anywhere in the gap, and at a high charge may include carriers that the host traps beside it. The supercell has 48 atoms, and its images lie 11.2 Å apart. There, at one mean-value k-point, away from Γ, VASP relaxed 134 defect structures with PBEsol, and then, with r²SCAN+rVV10, each defect's best at each charge that it held. A relaxation stops, often at its first step in the second functional, once it is predicted to gain under 4 meV more in the first or 8 meV in the second, and that gain is counted. One that runs out of steps may have up to 50 meV left. The size correction (after Kumagai and Oba) uses a static permittivity of 7 to 42 by axis.", "A limit is the Fermi level at which the first of these native defects costs nothing, and says nothing of whether a dopant dissolves or is shallow.", "The remaining notes are on the crystal's structure and ground state.", "Few compounds of Pa have been made, so a missing competing phase is likelier than usual.", "The gap in r²SCAN+rVV10 is typically 20 to 30% too narrow, by our tests.", "With spin–orbit coupling a gap in r²SCAN+rVV10 is usually too narrow, so it needn't be nearer the real one than the gap without."], "values": {"host_band_gap_eV": 2.06, "p_type_limit_above_valence_band_eV": 0.28, "n_type_limit_below_conduction_band_eV": 1.04, "growth_for_these_limits": "the best for each doping"}, "structure": {"cell": {"a": 7.24, "b": 12.52, "c": 7.479, "beta": 108.74}, "sites": [["K", "2a", 0, 0, 0], ["K", "4g", 0, 0.3246, 0], ["Pa", "2d", 0, 0.5, 0.5], ["Sn", "4h", 0, 0.1653, 0.5], ["S", "4i", 0.2609, 0, 0.7071], ["S", "8j", 0.2228, 0.3454, 0.7049]], "relaxed_in": "r²SCAN+rVV10", "starting_structure": "a calculated one from the Alexandria database"}, "ground_state": {"method": "r²SCAN+rVV10", "program": "our DFT code", "energy_above_hull_meV_per_atom": 0, "magnetic_order": "none"}, "notes_on_the_results": {"notes": ["Aligned by the mean electrostatic potential, HSE06's valence-band top lies 0.19 eV below r²SCAN+rVV10's, and its conduction-band bottom 0.59 eV above r²SCAN+rVV10's, whose gap is 1.28 eV with the supercell's settings. These values leave out spin–orbit coupling, which narrows the ground state's gap by 0.16 eV. The chemical potentials are bounded by the crystal's competing phases, calculated in our DFT code with r²SCAN+rVV10 at 0 K. Any lower form of its own formula is ignored.", "p-type limit: 0.28 eV, counted from the valence-band top into the gap. With the Fermi level there, Sn on K (+) and Pa on Sn (3+) cost nothing. By HSE06's edges that is too near the edge to tell whether p-type doping is hindered. This is in the growth that favours p-type doping most, with chemical potentials, counted from the elements at 0 K, of −2.05 eV for K, −4.95 eV for Pa, −0.33 eV for Sn and −0.73 eV for S, in equilibrium with solid K₂SnS₃ from the Materials Project and solid K₂Sn₂S₅ from the Materials Project.", "In that growth, with the Fermi level at the valence-band top, the formation energies, in the order in which the donors would pin it, are −0.28 eV for Sn on K (+), −0.84 eV for Pa on Sn (3+), −0.38 eV for Pa on Sn (2+, spin 1/2), 0.06 eV for Pa on K (4+), 0.36 eV for Pa on K (3+, spin 1/2), 0.96 eV for interstitial Sn (4+), 1.12 eV for interstitial Sn (3+, spin 1/2), 0.96 eV for the S vacancy (2+), 1.07 eV for interstitial Sn (2+), 2.87 eV for interstitial Pa (5+), 2.59 eV for interstitial Pa (4+, spin 1/2), 2.44 eV for K on S (3+), 6.02 eV for Pa on S (7+), 5.47 eV for Pa on S (6+, spin 1/2), 5.50 eV for Pa on S (5+, spin 1), 5.45 eV for Pa on S (4+, spin 1/2), 3.07 eV for K on S (2+, spin 1/2), 1.74 eV for the S vacancy (+, spin 1/2), 1.83 eV for interstitial K (+), 6.02 eV for Pa on S (3+, spin 1), 2.88 eV for interstitial Sn (+, spin 1/2), 6.98 eV for Pa on S (2+, spin 1/2), 4.15 eV for K on S (+), 4.49 eV for S on Pa (+) and 8.40 eV for Pa on S (+). Where a defect costs more at a greater charge, by these energies it never takes that charge with the Fermi level in the gap. Sn on K (+) has 4 S at 2.68 to 2.94 Å, where K had 6 S at 3.14 to 3.25 Å (of which 2 S are now 3.48 Å away), and lies 0.3 Å off the site.", "n-type limit: 1.04 eV, counted from the conduction-band bottom into the gap. With the Fermi level there, K on Sn (−) costs nothing. This is in the growth that favours n-type doping most, with chemical potentials, counted from the elements at 0 K, of −1.96 eV for K, −3.97 eV for Pa, 0.00 eV for Sn and −1.04 eV for S, in equilibrium with elemental Sn, solid SnS from the Materials Project and solid KPa₂S₅ (structure by analogy). The limit depends on how stable solid KPa₂S₅ really is, for which only a predicted structure was used.", "In that growth, with the Fermi level at the conduction-band bottom, the formation energies, in the order in which the acceptors would pin it, are −1.04 eV for K on Sn (−), −0.90 eV for the K vacancy (−), −1.58 eV for the Sn vacancy (2−), −2.44 eV for K on Pa (4−), −1.83 eV for Sn on Pa (3−), −2.29 eV for the Pa vacancy (5−), −1.02 eV for K on Pa (3−, spin 1/2), −0.67 eV for Sn on Pa (2−, spin 1/2), −0.88 eV for S on K (3−), −1.07 eV for the Pa vacancy (4−, spin 1/2), −0.78 eV for S on Pa (5−), −0.11 eV for S on K (2−, spin 1/2), 0.43 eV for S on Pa (4−, spin 1/2), 0.23 eV for Sn on Pa (−), 0.27 eV for S on K (−), 0.55 eV for interstitial S (2−), 1.45 eV for S on Pa (3−), 1.11 eV for Sn on S (2−), 2.63 eV for S on Pa (2−, spin 1/2), 4.49 eV for K on S (3−), 1.78 eV for the S vacancy (−, spin 1/2), 1.90 eV for Sn on S (−, spin 1/2), 4.62 eV for K on S (2−, spin 1/2), 8.23 eV for Pa on S (3−), 4.12 eV for S on Pa (−), 8.62 eV for Pa on S (2−, spin 1/2) and 7.89 eV for Pa on S (−). Where a defect costs more at a greater charge, by these energies it never takes that charge with the Fermi level in the gap. K on Sn (−) has 6 S at 3.05 Å, where Sn had 6 S at 2.90 Å.", "S on K (+), S on Pa (3+), S on Pa (2+), S on Sn (2+), S on Sn (+), Sn on K (3+) and Sn on K (2+) are left out, since each doesn't hold that charge here, and takes electrons from the valence band or from distant atoms. The S vacancy (2−), S on Pa (7−), S on Pa (6−) and K on S (−) are left out, since each doesn't hold that charge here, and gives electrons to the conduction band or to distant atoms. Whether a defect holds a charge was tested only in PBEsol or r²SCAN, so a state that is left out might be held with the Fermi level between r²SCAN's band edge and HSE06's. A hole or an electron in a wide orbital that is made of a band's own states is taken to move with that band's edge from r²SCAN to HSE06. The formation energies above include that change, which is 0.59 eV for interstitial Sn (+, spin 1/2), 0.74 eV for S on Pa (+), 0.19 eV for the Pa vacancy (4−, spin 1/2), 0.19 eV for S on Pa (4−, spin 1/2), 0.19 eV for K on Pa (3−, spin 1/2), 1.18 eV for Pa on S (3−) and 1.18 eV for Pa on S (2−, spin 1/2)."]}, "run_times": {"this_property": ["Our DFT code, r²SCAN single point, 2 runs (12 atoms): 7 s (30 k-points) and 18 s (5×5×5 k-mesh) on 4 vCPUs (AMD EPYC).", "Our DFT code, r²SCAN single point with band energies, 2 runs (12 atoms, 30 k-points): 7 s (bands at 56 k-points) and 9 s (bands at 77 k-points) on 16 vCPUs (AMD EPYC).", "Our DFT code, r²SCAN single point with band energies (12 atoms, 63 k-points, bands at 4 k-points): 15 s on 4 vCPUs (AMD EPYC).", "Our DFT code, HSE06 single point with band energies (12 atoms, 60 k-points, bands at 4 k-points): 3.3 min on 16 vCPUs (Intel Xeon).", "Our DFT code, r²SCAN DFPT Γ-point phonons, permittivity and Born charges with their ground state (12 atoms, 84 k-points, 128-point k-mesh for the field's response in a reduced basis, 1,152-point k-mesh for the sum of the electric susceptibility): 14 min on 16 vCPUs (AMD EPYC).", "pydefect, finite-size charge corrections, 191 runs: 2 to 3 s each on 4 vCPUs (AMD EPYC), summing to 7.2 min.", "Its runs, timed or not, include those on the perfect crystal, and any on an element, but not those behind its hull of competing phases."]}}